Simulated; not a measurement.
{"formula": "GaAlCl4", "space_group": "Pnna", "property": "electric field gradients and quadrupole couplings", "method": {"name": "r²SCAN+rVV10", "program": "dft", "known_error": "In our tests on 74 crystals, 83 quadrupole couplings of various elements lay typically 10% from the measured ones, and within 25% four times in five, though small ones can be far off."}, "notes": ["The gradients are for atoms at rest. Vzz is the tensor's principal value of largest size. A coupling is the size of eQVzz/h, for the isotope's tabulated quadrupole moment Q (Stone, IAEA, INDC(NDS)-0833, 2021). A site's number counts its element's sites in the structure's order.", "The remaining notes are on the crystal's structure and ground state.", "The gap of a halide in r²SCAN+rVV10 is typically 25 to 35% too narrow, by our tests."], "structure": {"cell": {"a": 7.114, "b": 9.401, "c": 9.388}, "sites": [["Ga", "4d", 0.1673, 0.25, 0.25], ["Al", "4c", 0.25, 0, 0.6826], ["Cl", "8e", 0.0093, 0.0443, 0.8138], ["Cl", "8e", 0.1685, 0.6786, 0.9466]], "relaxed_in": "r²SCAN+rVV10", "starting_structure": "a calculated one from the Materials Project"}, "values": {"sites": {"Ga": {"Vzz_1e21_V_per_m2": 0.57, "asymmetry": 0.38, "isotope": "69Ga", "quadrupole_coupling_size_MHz": 2.37, "highest_NQR_line_MHz": 1.21}, "Al": {"Vzz_1e21_V_per_m2": -0.59, "asymmetry": 0.35, "isotope": "27Al", "quadrupole_coupling_size_MHz": 2.07, "highest_NQR_line_MHz": 0.608}, "Cl1": {"Vzz_1e21_V_per_m2": 11.2, "asymmetry": 0.23, "Vzz_axis": "towards a neighbouring Al", "isotope": "35Cl", "quadrupole_coupling_size_MHz": 22.1, "highest_NQR_line_MHz": 11.1}, "Cl2": {"Vzz_1e21_V_per_m2": 10.6, "asymmetry": 0.48, "Vzz_axis": "towards a neighbouring Al", "isotope": "35Cl", "quadrupole_coupling_size_MHz": 21.0, "highest_NQR_line_MHz": 10.9}}}, "ground_state": {"method": "r²SCAN+rVV10", "program": "dft", "energy_above_hull_meV_per_atom": 30, "magnetic_order": "none"}, "notes_on_the_results": {"notes": ["By Löwdin's projections, Cl1's p orbital along the axis of Vzz holds 1.68 electrons, and the two across it 1.87 each on average; Cl2's p orbital along the axis of Vzz holds 1.68 electrons, and the two across it 1.87 each on average. These counts move charge from anions to cations, so they compare only between sites with like neighbours, and to about 0.03 electron. In our tests an imbalance of under 0.2 electron followed the gradient poorly.", "The remaining notes are on the crystal's structure and ground state.", "The crystal's relaxation began in space group P2_1/c with 24 atoms in the primitive cell, and ended within 0.03 Å of the higher symmetry of space group Pnna."]}, "run_times": {"this_property": ["r²SCAN+rVV10 single point with electric field gradients (24 atoms, 72 k-points): 20 s on 16 vCPUs (AMD EPYC).", "r²SCAN+rVV10 single point (24 atoms, 72 k-points): 25 s on 16 vCPUs (Intel Xeon).", "Together these used 12 vCPU-minutes."]}}